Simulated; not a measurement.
{"material": "amorphous Si₀.₇Nb₀.₃O₂.₁₅ on monolayer MoS₂", "family": "amorphous insulators on monolayer channels", "design": {"channel": "MoS2", "host": "Si", "guest": "Nb", "share": 0.3, "nitrogen": 0}, "what": "one cell of amorphous Si₀.₇Nb₀.₃O₂.₁₅", "formula": "Nb10O73Si24", "method": "Quenched from the melt with the learned potential PET-MAD, which also gave the vibrations, and relaxed with its cell in r²SCAN (our DFT code). The gap with vibrations is from one snapshot, so its difference from the gap at rest is noisy. A gap is at Γ. It passes over one filled level for every 20 anions, and up to as many empty ones that are spread over fewer than ten atoms. The optical permittivity is from r²SCAN in VASP.", "check_against_measurements": {"summary": "This method failed its check, against 20 barriers for holes by photoemission on MoS₂ and WS₂ of one or more layers. A change of insulator was 1.31 eV off (root mean square), where 0.5 was allowed and predicting no change gives 1.28. The values were 1.0 eV off, and the worst, one each of TiO₂ and ZnO, 2.5 eV. Three changes of channel on silica were 0.95 eV off, against 0.57. Six conduction edges by internal photoemission were from 0.4 eV too low to 1.4 eV too high. These figures are from before hydrogen was tethered to the anions in the melt. The channel's gap, which the barrier for electrons subtracts, is unchecked, as are the density, the permittivity and the bonds.", "properties": {}}, "caveats": ["By our own rule, a cell is partly crystallised if its cations' strongest Bragg peak is over half a perfect crystal's. Glassy ones have 0.15 to 0.4 of it, and some lie between.", "The hybrid's gaps of these glasses can miss those of real films by about 2 eV either way. Silica's is 9.9 eV against a measured 8.9 (Afanas'ev and Stesmans, 2000)."], "quench_ps": 13.8, "partly_crystallised": false, "density_g_cm3": 2.711, "optical_permittivity_zz": 2.605, "gap_ev": {"r2scan": 4.414, "hse06": 5.567, "dielectric_dependent_pbe0": 7.684, "dielectric_dependent_pbe0_with_vibrations": 7.304}, "cations": {"Nb": {"anions_around": 5.1, "median_bond_angstrom": 1.929}, "Si": {"anions_around": 4.0, "median_bond_angstrom": 1.621}}, "largest_force_left_ev_angstrom": 0.065, "structure_from_learned_potential": {"lattice_angstrom": [[11.932, 0.0, 0.0], [0.0, 11.932, 0.0], [0.0, 0.0, 11.932]], "sites_fractional": [["O", 0.3291, 0.9904, 0.9058], ["O", 0.0175, 0.2609, 0.5165], ["O", 0.8436, 0.1687, 0.2157], ["O", 0.0246, 0.0811, 0.8977], ["Nb", 0.3872, 0.1031, 0.4114], ["Nb", 0.9234, 0.2057, 0.8628], ["Nb", 0.3048, 0.637, 0.0683], ["Si", 0.6896, 0.4616, 0.3513], ["Si", 0.9978, 0.6729, 0.8373], ["Si", 0.7246, 0.3877, 0.5892], ["O", 0.6669, 0.9419, 0.7189], ["O", 0.3764, 0.3598, 0.9091], ["O", 0.0986, 0.7647, 0.836], ["O", 0.5188, 0.7766, 0.4282], ["O", 0.1393, 0.9194, 0.995], ["O", 0.1704, 0.4, 0.4213], ["O", 0.2808, 0.823, 0.4823], ["Si", 0.8551, 0.0823, 0.1149], ["O", 0.0442, 0.8378, 0.5075], ["O", 0.8911, 0.6972, 0.9208], ["O", 0.7813, 0.5628, 0.3715], ["O", 0.4562, 0.0231, 0.7189], ["O", 0.4518, 0.2378, 0.4561], ["Si", 0.7732, 0.8701, 0.2218], ["O", 0.8105, 0.7735, 0.1317], ["O", 0.4993, 0.9948, 0.3655], ["O", 0.2414, 0.6187, 0.6024], ["O", 0.3968, 0.1598, 0.2516], ["O", 0.6441, 0.7496, 0.6079], ["O", 0.5808, 0.4933, 0.2768], ["O", 0.5505, 0.9963, 0.9119], ["O", 0.8871, 0.0771, 0.5227], ["Si", 0.3104, 0.4575, 0.8453], ["Si", 0.7019, 0.8737, 0.6059], ["Si", 0.6568, 0.2773, 0.7998], ["O", 0.4651, 0.6169, 0.5712], ["O", 0.5892, 0.3211, 0.9076], ["O", 0.2547, 0.7553, 0.1566], ["O", 0.1724, 0.6629, 0.3649], ["Si", 0.5765, 0.0245, 0.7795], ["O", 0.2509, 0.2013, 0.4168], ["Si", 0.3579, 0.5479, 0.6173], ["O", 0.9413, 0.6565, 0.7131], ["O", 0.6257, 0.1499, 0.7694], ["O", 0.9532, 0.4223, 0.3737], ["O", 0.0423, 0.2602, 0.2918], ["O", 0.6401, 0.3577, 0.691], ["Si", 0.5806, 0.8906, 0.3868], ["Nb", 0.8985, 0.3166, 0.2299], ["O", 0.6587, 0.9348, 0.491], ["O", 0.9253, 0.3711, 0.0999], ["Si", 0.3716, 0.9419, 0.6492], ["Nb", 0.1194, 0.0031, 0.2532], ["O", 0.4452, 0.8296, 0.6309], ["O", 0.2057, 0.0925, 0.1382], ["Si", 0.9169, 0.5569, 0.3837], ["Si", 0.0233, 0.9853, 0.9915], ["O", 0.4128, 0.994, 0.103], ["Si", 0.9126, 0.1987, 0.577], ["O", 0.3794, 0.41, 0.2878], ["O", 0.2792, 0.5486, 0.9384], ["Si", 0.4355, 0.0375, 0.9751], ["Si", 0.9056, 0.7725, 0.0327], ["O", 0.382, 0.5161, 0.7468], ["O", 0.3207, 0.7584, 0.9444], ["O", 0.8591, 0.8836, 0.3308], ["Si", 0.0581, 0.3291, 0.407], ["Nb", 0.1107, 0.6885, 0.2139], ["O", 0.9411, 0.1745, 0.7084], ["O", 0.0897, 0.8556, 0.2495], ["Nb", 0.325, 0.3422, 0.4203], ["O", 0.0476, 0.5505, 0.8726], ["O", 0.7886, 0.2818, 0.832], ["O", 0.0199, 0.7267, 0.0882], ["Si", 0.3304, 0.0644, 0.1856], ["Nb", 0.9274, 0.9317, 0.4669], ["O", 0.8415, 0.1387, 0.994], ["Nb", 0.233, 0.8628, 0.8766], ["Si", 0.4762, 0.3039, 0.9804], ["Si", 0.0674, 0.4362, 0.8041], ["O", 0.7714, 0.9826, 0.1465], ["O", 0.6518, 0.8531, 0.2765], ["O", 0.4288, 0.5702, 0.139], ["O", 0.9631, 0.5916, 0.5081], ["Si", 0.9256, 0.5483, 0.6335], ["O", 0.8017, 0.4954, 0.6235], ["O", 0.2779, 0.9931, 0.2992], ["Si", 0.4745, 0.4556, 0.2006], ["O", 0.0386, 0.034, 0.3785], ["O", 0.354, 0.4319, 0.5465], ["O", 0.836, 0.8668, 0.584], ["O", 0.1978, 0.4074, 0.7885], ["Nb", 0.1744, 0.7312, 0.5036], ["O", 0.6554, 0.4183, 0.4762], ["O", 0.1804, 0.5645, 0.1388], ["O", 0.0151, 0.33, 0.8733], ["O", 0.8044, 0.2796, 0.5655], ["O", 0.2619, 0.8986, 0.7197], ["O", 0.3445, 0.0217, 0.5425], ["O", 0.4442, 0.1731, 0.9894], ["Si", 0.5159, 0.7403, 0.5592], ["O", 0.9196, 0.8986, 0.9803], ["O", 0.755, 0.3684, 0.28], ["O", 0.9749, 0.6257, 0.2856], ["O", 0.992, 0.0379, 0.1202], ["O", 0.0072, 0.4496, 0.6821], ["O", 0.4951, 0.3645, 0.1014]]}, "structure_after_r2scan": {"lattice_angstrom": [[12.031, -0.06, 0.048], [-0.06, 12.049, 0.218], [0.048, 0.218, 11.714]], "sites_fractional": [["O", 0.3409, 0.9604, 0.9158], ["O", 0.0135, 0.2632, 0.5129], ["O", 0.8643, 0.1666, 0.2256], ["O", 0.025, 0.0912, 0.8941], ["Nb", 0.3947, 0.1124, 0.4109], ["Nb", 0.9227, 0.2143, 0.8636], ["Nb", 0.2961, 0.6229, 0.0687], ["Si", 0.6884, 0.452, 0.3402], ["Si", 0.9906, 0.6749, 0.834], ["Si", 0.7199, 0.3817, 0.5851], ["O", 0.6708, 0.9354, 0.7271], ["O", 0.3703, 0.3391, 0.8902], ["O", 0.0897, 0.768, 0.8249], ["O", 0.5176, 0.7891, 0.4321], ["O", 0.1373, 0.9224, 0.9836], ["O", 0.1712, 0.4054, 0.4303], ["O", 0.2844, 0.825, 0.4776], ["Si", 0.866, 0.0864, 0.1209], ["O", 0.0495, 0.8466, 0.5183], ["O", 0.8912, 0.6999, 0.9261], ["O", 0.7744, 0.5575, 0.355], ["O", 0.4643, 0.0202, 0.7262], ["O", 0.4543, 0.2458, 0.4578], ["Si", 0.7785, 0.8742, 0.227], ["O", 0.8143, 0.781, 0.1359], ["O", 0.5078, 0.0075, 0.3654], ["O", 0.2439, 0.6237, 0.6067], ["O", 0.4002, 0.1636, 0.2471], ["O", 0.6441, 0.7511, 0.6123], ["O", 0.5806, 0.4739, 0.2608], ["O", 0.5576, 0.9888, 0.9222], ["O", 0.8883, 0.0778, 0.5234], ["Si", 0.3064, 0.4477, 0.8444], ["Si", 0.7045, 0.873, 0.611], ["Si", 0.6574, 0.27, 0.8014], ["O", 0.4656, 0.6223, 0.5739], ["O", 0.5833, 0.3066, 0.9076], ["O", 0.2564, 0.7473, 0.1529], ["O", 0.1613, 0.6691, 0.3725], ["Si", 0.5843, 0.0185, 0.787], ["O", 0.2559, 0.2057, 0.422], ["Si", 0.3585, 0.5527, 0.6217], ["O", 0.9246, 0.655, 0.714], ["O", 0.6386, 0.141, 0.7747], ["O", 0.9525, 0.4296, 0.3724], ["O", 0.0531, 0.2799, 0.2866], ["O", 0.6339, 0.3457, 0.6868], ["Si", 0.5838, 0.901, 0.3897], ["Nb", 0.9049, 0.319, 0.2265], ["O", 0.661, 0.9396, 0.4962], ["O", 0.923, 0.3674, 0.0886], ["Si", 0.3795, 0.9439, 0.6543], ["Nb", 0.1255, 0.0048, 0.2526], ["O", 0.4464, 0.8296, 0.6395], ["O", 0.2159, 0.0881, 0.131], ["Si", 0.9077, 0.5599, 0.3768], ["Si", 0.0238, 0.9892, 0.9847], ["O", 0.4207, 0.9875, 0.1158], ["Si", 0.9084, 0.1997, 0.5739], ["O", 0.375, 0.4058, 0.2874], ["O", 0.2763, 0.5167, 0.9542], ["Si", 0.4396, 0.0228, 0.9815], ["Si", 0.9073, 0.7798, 0.0331], ["O", 0.3811, 0.5219, 0.7549], ["O", 0.3018, 0.7326, 0.9331], ["O", 0.864, 0.8832, 0.3369], ["Si", 0.0579, 0.3407, 0.4067], ["Nb", 0.1103, 0.6929, 0.2154], ["O", 0.9342, 0.1793, 0.7087], ["O", 0.0993, 0.8586, 0.2526], ["Nb", 0.3232, 0.3468, 0.4287], ["O", 0.0469, 0.5553, 0.8675], ["O", 0.7869, 0.2879, 0.8333], ["O", 0.0241, 0.7411, 0.0875], ["Si", 0.3366, 0.064, 0.1875], ["Nb", 0.9317, 0.9348, 0.4719], ["O", 0.8455, 0.146, 0.9991], ["Nb", 0.2287, 0.8536, 0.8733], ["Si", 0.4655, 0.2895, 0.973], ["Si", 0.0656, 0.4441, 0.7976], ["O", 0.7798, 0.9887, 0.1516], ["O", 0.6563, 0.861, 0.281], ["O", 0.4258, 0.5631, 0.1346], ["O", 0.942, 0.5997, 0.5032], ["Si", 0.9119, 0.5508, 0.6317], ["O", 0.7928, 0.4884, 0.6249], ["O", 0.2812, 0.0002, 0.3069], ["Si", 0.4684, 0.445, 0.1918], ["O", 0.0399, 0.0375, 0.3748], ["O", 0.3549, 0.4382, 0.5527], ["O", 0.8373, 0.8662, 0.589], ["O", 0.1942, 0.4153, 0.777], ["Nb", 0.176, 0.7387, 0.5096], ["O", 0.6521, 0.4138, 0.4698], ["O", 0.1691, 0.5622, 0.1463], ["O", 0.0152, 0.3369, 0.8703], ["O", 0.8006, 0.2779, 0.5583], ["O", 0.2636, 0.903, 0.7185], ["O", 0.3556, 0.0238, 0.5442], ["O", 0.4353, 0.1584, 0.9849], ["Si", 0.5165, 0.7453, 0.5643], ["O", 0.9195, 0.9045, 0.9737], ["O", 0.7597, 0.3607, 0.2769], ["O", 0.9691, 0.632, 0.2791], ["O", 0.9986, 0.0363, 0.1173], ["O", 0.0024, 0.4588, 0.6756], ["O", 0.4762, 0.355, 0.0923]]}, "run_times": ["r²SCAN and HSE06 on the channel in our DFT code, 2 runs (3 to 12 atoms): 8 to 30 s each on 16 vCPUs (AMD EPYC, Intel Xeon).", "melt, quench and vibrations of the glass with PET-MAD, 6 runs (107 atoms): 1,964 to 2,079 s each on 4 vCPUs (AMD EPYC).", "r²SCAN relaxation of the glass in our DFT code, 6 runs (107 atoms): 195 to 845 s each on 16 vCPUs (AMD EPYC).", "levels of the glass in our DFT code, once with HSE06 and twice with dielectric-dependent PBE0, 6 runs (107 atoms): 280 to 565 s each on 16 vCPUs (AMD EPYC, Intel Xeon).", "melt and quench of the film with PET-MAD, 16 runs (138 atoms): 1,981 to 4,602 s each on 4 vCPUs (AMD EPYC).", "relaxation of the sheet on the film with PET-MAD and D3, 16 runs (174 atoms): 492 to 724 s each on 4 vCPUs (AMD EPYC).", "r²SCAN+rVV10 relaxation of the stack in our DFT code, 16 runs (174 atoms): 58 to 160 s each on 16 vCPUs (AMD EPYC)."]}